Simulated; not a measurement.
{"formula": "Nb3Sb(PO4)6", "space_group": "R3", "property": "Mössbauer parameters", "of": {"nucleus": "121Sb"}, "method": {"name": "r²SCAN", "program": "dft", "known_error": "In our tests its isomer shifts missed 16 measured ones by 0.5 mm/s on average, and its quadrupole couplings missed 83 measured ones of various elements, three of them Sb's, by 10% in the median."}, "notes": ["The parameters are for atoms at rest. Velocities are for the γ ray of 37.13 keV. The coupling is eQVzz, for the ground level's tabulated quadrupole moment Q of −543 mb (Stone, IAEA, INDC(NDS)-0833, 2021).", "The isomer shift is against InSb, from the density at the nucleus by a straight line that is fitted to the measured shifts of 16 sites. In our tests that line put InSb itself at +0.47 mm/s, and not at zero. How well it ranks similar crystals hasn't been tested.", "Spin–orbit coupling is left out, which can move the gradients at and beside Sb. In our tests it moved some heavy elements' by next to nothing, and Bi's in Bi₂Se₃ by over half.", "The remaining notes are on the crystal's structure and ground state.", "The gap in r²SCAN is typically 20 to 30% too narrow, by our tests."], "structure": {"cell": {"a": 8.743, "c": 22.339}, "sites": [["Nb", "3a", 0, 0, 0], ["Nb", "3a", 0, 0, 0.2188], ["Nb", "3a", 0, 0, 0.4984], ["Sb", "3a", 0, 0, 0.7199], ["P", "9b", 0.0005, 0.2842, 0.608], ["P", "9b", 0.024, 0.7451, 0.1081], ["O", "9b", 0.0195, 0.1949, 0.5511], ["O", "9b", 0.0456, 0.851, 0.1655], ["O", "9b", 0.0772, 0.8702, 0.0534], ["O", "9b", 0.0866, 0.8262, 0.7698], ["O", "9b", 0.149, 0.4656, 0.9306], ["O", "9b", 0.1746, 0.4441, 0.3268], ["O", "9b", 0.1642, 0.6868, 0.1142], ["O", "9b", 0.1824, 0.4525, 0.6195]], "relaxed_in": "r²SCAN", "starting_structure": "a calculated one from the Alexandria database"}, "values": {"sites": {"Sb": {"isomer_shift_mm_per_s": -12.66, "quadrupole_coupling_mm_per_s": 1.72, "Vzz_1e21_V_per_m2": -3.92, "asymmetry": 0, "Vzz_axis": "along c"}}}, "ground_state": {"method": "r²SCAN", "program": "dft", "energy_above_hull_meV_per_atom": 0, "magnetic_order": "none"}, "notes_on_the_results": {"notes": ["By Löwdin's projections, Sb's valence shell holds 1.89 s and 1.42 p electrons, of which the p orbital along the axis of Vzz holds 0.49 electrons, and the two across it 0.46 each on average. These counts move charge from anions to cations, so they compare only between sites with like neighbours, and to about 0.03 electron. In our tests an imbalance of under 0.2 electron followed the gradient poorly. In a few test crystals an s electron was worth about −19 mm/s of shift, and a p electron +1."]}, "run_times": {"this_property": ["r²SCAN single point with electric field gradients (34 atoms, 98 k-points): 14 s on 16 vCPUs (AMD EPYC).", "r²SCAN single point (34 atoms, 98 k-points): 24 s on 16 vCPUs (AMD EPYC).", "Together these used 10 vCPU-minutes."]}}